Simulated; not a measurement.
{"formula": "In3(PO4)2", "space_group": "I-43d", "property": "pair of antisites", "of": {"defect": "O and P on each other's sites", "ends_as": "another defect, in which an exchanged atom lies far from the site that it was given", "charge": 0}, "method": {"name": "r²SCAN supercell, relaxed in a fixed cell", "program": "dft", "known_error": "It wasn't checked against measurement; in our tests larger cells changed it by up to 0.52 eV, and may change it by more where the two atoms aren't neighbours or leave their sites."}, "notes": ["Two nearby atoms of unlike elements, from among O and P, were exchanged in a supercell of 104 atoms that repeats every 11.2 Å, and all atoms were relaxed in the fixed cell.", "Only the neutral defect was calculated, though in a crystal with a gap a charged one may cost less.", "An element's sites are numbered in the order in which the structure lists them.", "The remaining notes are on the crystal's structure and ground state.", "The gap in r²SCAN is typically 20 to 30% too narrow, by our tests."], "caution": "Some of these results are doubtful; see the notes after them.", "structure": {"cell": {"a": 11.165}, "sites": [["In", "24d", 0.2558, 0, 0.25], ["P", "16c", 0.0452, 0.0452, 0.0452], ["O", "16c", 0.214, 0.214, 0.214], ["O", "48e", 0.0376, 0.3812, 0.1263]], "relaxed_in": "r²SCAN", "starting_structure": "a measured one from the Crystallography Open Database"}, "values": {"energy_to_exchange_two_nearby_atoms_eV": 13.11}, "ground_state": {"method": "r²SCAN", "program": "dft", "energy_above_hull_meV_per_atom": 0, "magnetic_order": "none"}, "notes_on_the_results": {"notes": ["The cheapest pair that stays exchanged is O2–P (3.86 Å), whose exchange takes 13.11 eV.", "The exchanged P ends 1.1 Å from the site that it was given, so the energy is that of what the swap turns into, and not of a plain pair of antisites. The distances that shorten by 0.4 Å or more, to under 3.6 Å, are 2 In–O from 3.06 to 2.01 Å, 2 In–O from 2.47 to 2.05 Å, 2 In–P from 3.06 to 2.52 Å, 1 In–O from 3.32 to 2.31 Å, 1 In–O from 3.09 to 2.34 Å, 2 In–In from 3.99 to 3.45 Å and 20 more, which may include new bonds. In all, 1 In, 2 O and 1 P move by 0.7 to 1.9 Å.", "The crystal's gap in r²SCAN is 3.76 eV, and the swap leaves 2.0 electrons in it, about 0.7 eV above the valence band, and 4.0 empty states in it, about 3.2 eV above the valence band. Further filled levels lie up to about 0.1 eV above the valence band.", "A learned potential (PET-OMat) gave DFT its first guesses, and found no other low minimum by pushing the atoms around this pair, leaving aside any in which it goes back. Also relaxed: O1–P (1.57 Å), 4.78 eV higher; O1–P (3.26 Å), 5.60 eV higher. O2–P (1.53 Å) doesn't count, since on relaxing one of the two atoms goes back to its own site. But the exchange of O2–P (1.53 Å) then leaves another defect, with an atom of O 1.0 Å from the nearest O site. That takes only about 6.2 eV, on the relaxation's k-points and with no further check, so the crystal may disorder more easily than its swap suggests. A further pair was relaxed only with that potential, which puts O2–P (3.57 Å) higher, though it can misrank them. The relaxation kept any symmetry that the pair has, which may be all that stops its atoms from going back."]}, "run_times": {"this_property": ["The learned potential PET-OMat, relaxations of a supercell with an antisite pair, 2 runs (104 atoms): 1.7 min (2 defect positions) and 3.2 min (3 defect positions) on 16 vCPUs.", "r²SCAN relaxation in a fixed cell, 7 runs (104 atoms, 4 k-points): from 44 s (6 steps) to 2.6 min (19 steps) on 16 vCPUs (Intel Xeon), summing to 9.3 min.", "r²SCAN single point, 11 runs: from 21 s to 1.7 min (both of those: 104 atoms, 4 k-points, spin-polarised) on 16 vCPUs, summing to 8.9 min.", "r²SCAN single point (52 atoms, 2×2×2 k-mesh): 27 s on 4 vCPUs (Intel Xeon).", "Together these used 6.2 vCPU-hours.", "Its runs, timed or not, include those on the perfect crystal."]}}